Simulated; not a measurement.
{"what": "The passage of one Fe atom through monolayer h-BN with a single B vacancy whose 3 rim atoms are replaced by O.", "series": ["Metals through monolayer h-BN with a single B vacancy whose 3 rim atoms are replaced by O (the metal changes)", "Fe through openings in monolayer h-BN (the opening changes)"], "method": "Plane-wave PAW DFT in our DFT code, with a smooth cutoff about 540 eV, Gaussian smearing of 0.01 eV, a dipole correction and a search for lower electronic states at each minimum and top. Structures, and every value that names no other method, are from r²SCAN+rVV10 on Γ alone, at its own lattice constant. The values of HSE06+rVV10, rev-vdW-DF2, RPBE are single points at those structures, and not their own minima or saddles. HSE06's rVV10 has our DFT code's own fitted damping. RPBE has no dispersion. The periodic cell is neutral, with one guest, and the sheet free-standing, with no substrate, metal film or field. Energies are static, with no zero-point or thermal terms, and with collinear spin and no spin–orbit coupling.", "search": "The learned potential PET-MAD-S 1.6 proposed the structures: it dropped the atom on up to ten spots of each face (or of one, where they're alike) and put it at 16 random places in the sheet, all within 2.3 Å of the defect's middle, and relaxed 6 ways through, of which 1 had its minima relaxed in DFT. The minima and tops given here were then relaxed in r²SCAN+rVV10, with every atom free and the cell fixed, the tops by a climbing elastic band. The atom was also dropped into the widest channel in r²SCAN+rVV10 itself. The path is the lowest over all those hops, which may be joined through copies by symmetry. Hops that looked far lower than the highest weren't climbed. No path was tried on which the atom stays behind in place of one of the sheet's, so a lower route may exist.", "lab_check": "The barriers are unchecked, as we found no measured one for a metal's passage through a known opening. Against related measurements, mostly on supported sheets or bulk crystals, r²SCAN+rVV10 missed two of our marks. Taking a top under the free atom's energy plus 0.3 eV as passable, it gave 4 of 5 reported outcomes (3 of them inferred with DFT's help), but not the only one that was blocked, Au at bilayer silica. For K on graphene it gave a binding 46% (0.46 eV) stronger, and a height just over 7% lower, than those on graphite, against marks of 25% and 7%. It met our marks on 6 bond lengths in graphene's holes (1.2% off on average; 4 are EXAFS fits of N-doped carbon powders) and on adatoms' sites and magnetism (5 of 6 right, but not Co's site).", "known_errors": "The search can miss a lower path or minimum. A second one, with other random starts and twice the effort, moved 5 of 58 random cases' barriers by over 0.1 eV: one down by 0.4 eV (53%), and four up by 8 to 14%. Another learned potential led DFT to a barrier over 0.1 eV lower in 2 of 27 (by 4 to 5%), and to such a deeper minimum in 1 of 28 (by 7% of its binding). Cells about twice as large moved 10 barriers by 0.05 eV on average (1.5% of their mean, but 45% of the smallest), and their binding energies by up to 7%, though the cases that depend most on the k-mesh weren't among them. In 4 cases VASP, on the same structures, differed by up to 0.02 eV in the barrier (at most 8%) and up to 0.13 eV in the binding energy (29% of that one).", "definitions": "A minimum counts if the guest has pulled none of the sheet's atoms from its place and lies within 3.1 Å of the defect's axis, or else only where no other was found. A landing is the lowest such one that an atom dropped from that side relaxed into, which can lie within the sheet, or at which the proposed paths stopped at over 0.5 Å from the middle on that side, if the way from there has the same top. A barrier is the path's top over that landing, so it leaves out the energy to get away again afterwards. The binding energy is the free atom's and the empty sheet's, less that of the deepest minimum that counts, which needn't lie on the path. A height is over the sheet's middle plane, as that lies about the atom. The solid metal is bcc Fe.", "empty_sheet": {"cell": "O3B35N33", "unstrained_lattice_constant_A": 2.499, "faces_are_alike": true, "widest_straight_channel_radius_to_the_nuclei_A": 1.54, "buckling_A": 0.01, "cell_moment_muB": {"r²SCAN+rVV10": 0.0, "HSE06+rVV10": 0.0, "rev-vdW-DF2": 0.0, "RPBE": 0.0}, "highest_filled_and_lowest_empty_level_from_the_upper_vacuum_eV": {"r²SCAN+rVV10": [-6.14, -0.83], "HSE06+rVV10": [-6.69, -1.02]}, "about": "This is the lowest form that was found from starts near the plain cut. One whose atoms have hopped to other sites could be lower.", "largest_move_as_the_opening_relaxed_A": 0.1}, "free_atom_moment_muB": {"r²SCAN+rVV10": 4.0, "HSE06+rVV10": 4.0, "rev-vdW-DF2": 4.0, "RPBE": 4.0}, "outcome": "In r²SCAN+rVV10 the cell's moment is 4 μB at the upper landing and 2 at the top, so the barrier assumes that the spin changes freely on the way.", "energies": {"barrier_from_above_eV": {"r²SCAN+rVV10": 2.16, "HSE06+rVV10": 2.67, "rev-vdW-DF2": 1.62, "RPBE": 1.76}, "binding_energy_eV": {"r²SCAN+rVV10": 0.74, "HSE06+rVV10": 0.32, "rev-vdW-DF2": 0.54, "RPBE": -0.06}, "top_over_the_free_atom_eV": {"r²SCAN+rVV10": 1.42, "HSE06+rVV10": 2.35, "rev-vdW-DF2": 1.08, "RPBE": 1.82}, "deepest_minimum_over_the_solid_metal_eV": {"r²SCAN+rVV10": 4.14}, "top_over_the_solid_metal_eV": {"r²SCAN+rVV10": 6.3}, "deepest_minimum_over_an_adatom_on_the_perfect_sheet_eV": {"r²SCAN+rVV10": -0.35, "HSE06+rVV10": -0.33, "rev-vdW-DF2": -0.25, "RPBE": -0.09}, "top_over_an_adatom_on_the_perfect_sheet_eV": {"r²SCAN+rVV10": 1.81, "HSE06+rVV10": 2.35, "rev-vdW-DF2": 1.37, "RPBE": 1.67}}, "agreement": {"barrier_from_above": "The 4 functionals span 1.05 eV (49% of r²SCAN+rVV10's value), and agree on the sign.", "binding_energy": "The 4 functionals span 0.80 eV (108% of r²SCAN+rVV10's value), and differ in sign.", "top_over_the_free_atom": "The 4 functionals span 1.27 eV (89% of r²SCAN+rVV10's value), and agree on the sign."}, "rates": {"about": "log₁₀ of the passages a second of an atom at the upper landing, by Arrhenius's law with an assumed, and not calculated, attempt frequency of 10¹³ per second. It leaves out getting away on the far side, and the atom's leaving by easier ways.", "at_100_C": {"r²SCAN+rVV10": -16.2, "HSE06+rVV10": -23.1, "rev-vdW-DF2": -8.9, "RPBE": -10.8, "spread_in_decades": 14.2}, "at_400_C": {"r²SCAN+rVV10": -3.2, "HSE06+rVV10": -7.0, "rev-vdW-DF2": 0.9, "RPBE": -0.2, "spread_in_decades": 7.9}}, "landing_from_above": {"height_A": 1.83, "nearest_neighbours_A": {"O": [2.34, 2.34, 2.48]}, "guest_hirshfeld_moment_muB": 3.9, "guest_bader_charge_e": 0.11, "largest_move_of_a_sheet_atom_A": 0.02, "cell_moment_muB": {"r²SCAN+rVV10": 4.0, "HSE06+rVV10": 4.0, "rev-vdW-DF2": 4.0, "RPBE": 4.0}, "highest_filled_and_lowest_empty_level_from_the_upper_vacuum_eV": {"r²SCAN+rVV10": [-3.15, -1.69], "HSE06+rVV10": [-3.56, -1.58]}}, "top_of_the_path": {"height_A": -0.0, "nearest_neighbours_A": {"O": [1.87, 1.87, 2.07], "B": [2.05, 2.05]}, "guest_hirshfeld_moment_muB": 2.11, "guest_bader_charge_e": 0.64, "largest_move_of_a_sheet_atom_A": 1.04, "cell_moment_muB": {"r²SCAN+rVV10": 2.0, "HSE06+rVV10": 2.0, "rev-vdW-DF2": 2.0, "RPBE": 2.0}, "highest_filled_and_lowest_empty_level_from_the_upper_vacuum_eV": {"r²SCAN+rVV10": [-2.83, -1.35], "HSE06+rVV10": [-3.99, -1.21]}, "energy_of_bending_the_sheet_alone_eV": 2.78}, "path": {"about": "From above to below, in r²SCAN+rVV10. Energies count from the landing from above, and the images' include the smearing's entropy.", "steps": [{"minimum_eV": 0.0, "height_A": 1.83, "nearest_neighbours_A": {"O": [2.34, 2.34, 2.48]}}, {"hop": "climbed", "top_eV": 1.36, "images_height_A": [1.83, 1.6, 1.45, 0.95, 0.2, -0.47, -0.55], "images_eV": [0.0, 0.03, 0.17, 1.15, 1.36, 0.64, 0.6], "images_cell_moment_muB": [4.0, 4.0, 4.0, 4.0, 4.0, 2.0, 2.0]}, {"minimum_eV": 0.6, "height_A": -0.55, "nearest_neighbours_A": {"O": [1.76, 2.04], "B": [1.91, 2.19]}}, {"hop": "climbed", "top_eV": 2.16, "images_height_A": [-0.55, -0.36, -0.0, 0.44, -0.17, -1.53, -1.83], "images_eV": [0.6, 0.82, 2.16, 0.75, 1.36, 0.12, 0.0], "images_cell_moment_muB": [2.0, 2.0, 2.0, 2.0, 4.0, 4.0, 4.0], "its_dips_relaxed": [{"minimum_eV": 0.6, "height_A": 0.55, "nearest_neighbours_A": {"O": [1.76, 2.04], "B": [1.91, 2.19]}}]}, {"minimum_eV": 0.0, "height_A": -1.83, "nearest_neighbours_A": {"O": [2.34, 2.34, 2.48]}}], "crosses_this_far_from_the_axis_A": 0.5}, "structures": {"about": "Cartesian positions in Å, from r²SCAN+rVV10, of the guest and of 24 of the sheet's atoms about its way.", "cell": [[14.996, 0.0, 0.0], [-7.498, 12.987, 0.0], [0.0, 0.0, 14.0]], "empty": ["O 1.34 -0.77 0.00", "B -1.22 2.17 0.00", "O 0.00 1.54 0.00", "N -1.25 3.62 0.00", "B 1.27 -2.14 0.00", "N 2.51 -2.89 0.00", "B 2.49 -0.03 0.00", "N 3.76 -0.73 0.00", "B 1.22 2.17 0.00", "N 2.46 1.42 0.00", "B 0.00 4.34 0.00", "N 1.25 3.62 0.00", "B 3.76 -2.17 0.00", "B 3.72 2.15 0.00", "N -3.76 -0.73 0.00", "B -3.76 -2.17 0.00", "N -2.51 -2.89 0.00", "B -2.49 -0.03 0.00", "O -1.34 -0.77 0.00", "B -3.72 2.15 0.00", "N -2.46 1.42 0.00", "B 0.00 -4.30 0.00", "B -1.27 -2.14 0.00", "N 0.00 -2.84 0.00"], "landing_from_above": ["Fe 0.00 -0.15 1.83", "O 1.33 -0.77 0.01", "B -1.23 2.18 0.01", "O 0.00 1.53 0.02", "N -1.25 3.61 0.01", "B 1.28 -2.15 0.01", "N 2.51 -2.89 -0.01", "B 2.50 -0.02 0.00", "N 3.75 -0.72 -0.01", "B 1.23 2.18 0.01", "N 2.46 1.42 -0.01", "B 0.00 4.34 0.02", "N 1.25 3.61 0.01", "B 3.76 -2.17 0.00", "B 3.73 2.15 -0.01", "N -3.75 -0.72 -0.01", "B -3.76 -2.17 0.00", "N -2.51 -2.89 -0.01", "B -2.50 -0.02 0.00", "O -1.33 -0.77 0.01", "B -3.73 2.15 -0.01", "N -2.46 1.42 -0.02", "B 0.00 -4.31 0.00", "B -1.28 -2.15 0.01", "N 0.00 -2.84 -0.01"], "top_of_the_path": ["Fe 0.00 -0.52 0.00", "O 1.53 -0.87 1.01", "B -1.24 2.18 -0.20", "O 0.00 1.55 0.00", "N -1.25 3.61 -0.14", "B 1.28 -2.12 0.10", "N 2.52 -2.87 -0.09", "B 2.55 -0.05 0.52", "N 3.78 -0.73 0.19", "B 1.24 2.18 0.20", "N 2.46 1.41 0.39", "B 0.00 4.33 0.00", "N 1.25 3.61 0.14", "B 3.77 -2.17 0.02", "B 3.73 2.15 0.27", "N -3.78 -0.73 -0.19", "B -3.77 -2.17 -0.02", "N -2.52 -2.87 0.09", "B -2.55 -0.05 -0.52", "O -1.53 -0.87 -1.01", "B -3.73 2.15 -0.27", "N -2.46 1.41 -0.39", "B 0.00 -4.30 0.00", "B -1.28 -2.12 -0.10", "N 0.00 -2.86 0.00"]}, "run_times": ["relaxation with r²SCAN+rVV10 in our DFT code (2 atoms): 4 s on 8 vCPUs (AMD EPYC).", "starting structures, relaxed by the learned potential PET-MAD-S 1.6 (71 atoms): 59 s on 4 vCPUs (AMD EPYC).", "r²SCAN+rVV10 relaxations in our DFT code, with searches for lower electronic states, 11 runs (71 to 72 atoms): 30 to 537 s each on 16 vCPUs (AMD EPYC).", "a search for resting places and paths, by the learned potential PET-MAD-S 1.6 (72 atoms): 471 s on 8 vCPUs (Intel Xeon).", "r²SCAN+rVV10 climbing elastic band in our DFT code, with a search for lower electronic states at its top, 2 runs (72 atoms): 967 to 1,494 s each on 16 vCPUs (AMD EPYC).", "single points in our DFT code, with searches for lower electronic states, by r²SCAN+rVV10, rev-vdW-DF2, RPBE, 4 runs (1 to 72 atoms): 58 to 490 s each on 16 vCPUs (AMD EPYC).", "HSE06+rVV10 single point in our DFT code, started from r²SCAN+rVV10's, with searches for lower electronic states, 4 runs (1 to 72 atoms): 20 to 34 s each on one H200.", "single points in our DFT code, with searches for lower electronic states, by r²SCAN+rVV10 (71 atoms): 59 s on 16 vCPUs (Intel Xeon).", "r²SCAN+rVV10 relaxation of the solid metal in our DFT code (1 atoms): 13 s on 8 vCPUs (AMD EPYC)."]}